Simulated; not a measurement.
{"formula": "SrSn2I6", "space_group": "C2/m", "property": "band gap under pressure", "method": {"name": "r²SCAN+rVV10, from cells of slightly less and more volume with the shape and atoms relaxed, at 0 K", "program": "dft", "known_error": "In our tests of r²SCAN on nine mostly stiff crystals without moments, the gap's dE/d ln V was on average 1.0 eV from the measured one and its dE/dP 7 meV per GPa, though a soft crystal's error per GPa can be many times that."}, "notes": ["Its molecules, chains or layers are only weakly bound to one another, so the modulus, and any slope per GPa, is rough.", "The slopes leave out spin–orbit coupling, which can change them.", "The remaining notes are on the crystal's structure and ground state.", "The gap of a halide in r²SCAN+rVV10 is typically 25 to 35% too narrow, by our tests.", "With spin–orbit coupling a gap in r²SCAN+rVV10 is usually too narrow, so it needn't be nearer the real one than the gap without."], "caution": "Some of these results are doubtful; see the notes after them.", "values": {"gap_slope_with_pressure_meV_per_GPa": -69.5, "gap_slope_with_log_volume_eV": 0.94, "least_direct_gap_slope_with_log_volume_eV": 1.54, "hydrostatic_bulk_modulus_GPa": 13.6}, "structure": {"cell": {"a": 19.247, "b": 4.57, "c": 8.811, "beta": 99.65}, "sites": [["Sr", "2a", 0, 0, 0], ["Sn", "4i", 0.3317, 0, 0.6609], ["I", "4i", 0.1725, 0, 0.0878], ["I", "4i", 0.1644, 0, 0.5919], ["I", "4i", 0.4998, 0, 0.7368]], "relaxed_in": "r²SCAN+rVV10", "starting_structure": "a calculated one from the Alexandria database"}, "ground_state": {"method": "r²SCAN+rVV10", "program": "dft", "energy_above_hull_meV_per_atom": 8, "band_gap_eV": 2.44, "band_gap_with_spin_orbit_eV": 2.3, "magnetic_order": "none"}, "notes_on_the_results": {"notes": ["With 2% less and more volume (steps of 0.02 in ln V), and the shape and atoms relaxed, the pressure changes by +0.30 and −0.24 GPa, which is a bulk modulus of 13.6 GPa. Each 1% of volume changes a by 0.38%, b by 0.25% and c by 0.41%, and the angles too.", "The r²SCAN+rVV10 gap changes by −20 meV when squeezed and by +18 meV when stretched, so dE/d ln V is 0.94 eV and dE/dP is −69.5 meV per GPa.", "The least direct gap changes by −31 meV when squeezed and by +31 meV when stretched, so its dE/d ln V is 1.54 eV and its dE/dP is −113.6 meV per GPa.", "A slope of under 1 eV in the volume is within the method's error, so even its sign is unsure."]}, "run_times": {"this_property": ["r²SCAN+rVV10 relaxation in a fixed cell, 9 runs (9 atoms, 120 k-points): from 10 s (1 step) to 47 s (3 steps) on 16 vCPUs, summing to 2.6 min.", "r²SCAN+rVV10 single point with band energies (9 atoms, 24 k-points, bands at 37 k-points): 22 s on 4 vCPUs (Intel Xeon).", "r²SCAN+rVV10 single point with band energies, 2 runs (9 atoms, 24 k-points, bands at 37 k-points): 7 to 12 s each on 16 vCPUs (Intel Xeon).", "Together these used 49 vCPU-minutes."]}}